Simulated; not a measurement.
{"formula": "CsLiNpTe3", "space_group": "Cmcm", "property": "magnetic ground state among collinear orders", "method": {"name": "r²SCAN+rVV10", "program": "dft", "known_error": "On compounds of Ce, Yb and the actinides in our tests, it told rightly whether a magnet has a net moment or is an antiferromagnet in 29 of 41, and gave moments to 30 of 43 that have no magnetic order."}, "notes": ["The moments are spins alone, and a site's is that within a sphere whose radius is about 0.4 of its atom's shortest bond.", "The values with spin–orbit coupling rest on a further run, with no atom moved and the spins started along c. All the others leave it out. A small change in an actinide's spin doesn't show that the coupling matters little.", "A partly filled 5f shell has several states in r²SCAN, and a calculation can end in one that is up to 0.1 eV per atom above the lowest, with another gap and another ranking of the magnetic orders.", "The moments on neptunium are the spins alone, without the orbital moment, which opposes the spin and is usually as large or larger. The real moments on neptunium, and their order, may be quite different, or they may vanish.", "The fillings of the 5f orbitals in these states weren't compared, so some of the difference between them may not be a coupling of the spins.", "With moments on an open 5f shell, the gap in r²SCAN+rVV10 was typically one to two thirds of HSE06's in our tests, both without spin–orbit coupling, which may narrow them.", "With spin–orbit coupling a gap in r²SCAN+rVV10 is usually too narrow, so it needn't be nearer the real one than the gap without."], "caution": "Some of these results are doubtful; see the notes after them.", "values": {"magnetic_order": "antiferromagnetic", "kind_of_order_is_decided_in_this_method": true, "net_moment_μB_per_formula_unit": 0.0, "site_moments_μB": {"Np": [3.31, -3.31]}, "with_spin_orbit": {"sizes_of_spin_moments_μB": {"Np": 3.13}}, "without_it_on_the_same_k_points": {"sizes_of_spin_moments_μB": {"Np": 3.31}}, "list_of_orders": [{"order": "the ground state's order (spins opposed in all of the Np–Np pairs at 4.52 Å, all at 5.91 Å and half at 8.35 Å)", "energy_meV_per_magnetic_atom": -99}, {"order": "spins opposed in all of the Np–Np pairs at 4.52 Å, half at 5.91 Å and half at 8.35 Å", "energy_meV_per_magnetic_atom": -97}, {"order": "spins opposed in all of the Np–Np pairs at 4.52 Å, none at 5.91 Å and half at 8.35 Å", "energy_meV_per_magnetic_atom": -94}, {"order": "spins opposed in none of the Np–Np pairs at 4.52 Å, none at 5.91 Å and all at 8.35 Å", "energy_meV_per_magnetic_atom": -1.9}, {"order": "parallel spins", "energy_meV_per_magnetic_atom": 0}]}, "structure": {"cell": {"a": 4.52, "b": 16.164, "c": 11.743}, "sites": [["Cs", "4c", 0, 0.2574, 0.25], ["Li", "4c", 0, 0.5417, 0.25], ["Np", "4a", 0, 0, 0], ["Te", "4c", 0, 0.947, 0.25], ["Te", "8f", 0, 0.3756, 0.5457]], "relaxed_in": "r²SCAN+rVV10", "starting_structure": "a calculated one from the Open Quantum Materials Database"}, "ground_state": {"method": "r²SCAN+rVV10", "program": "dft", "energy_above_hull_meV_per_atom": 14}, "notes_on_the_results": {"notes": ["By their coarse meshes of k-points, the list's energies can be several meV off.", "Spins are opposed in all of the Np–Np pairs at 4.52 Å and in all at 5.87 Å. The spins form alternating (112) layers, 3.5 Å apart. The pairs that Te bridges at over 140° are Np–Te–Np at 5.87 Å (147°), all opposed.", "This is the lowest state found from nine collinear starts. The list's distances and energies, per Np, are from rougher runs with fewer k-points, on the structure relaxed from parallel spins. With the two compared states relaxed and with the full k-points, this state lies 103 meV per Np below parallel spins. The list leaves out further states, from +7.0 up.", "The ground state's band edges weren't searched for again with spin–orbit coupling, so its gap with that may be too wide."]}}